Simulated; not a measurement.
{"title": "Electromigration: the electrons' wind on dissolved Ni as it jumps into a vacancy of Ag", "method": "Plane-wave PAW DFT, at 570 eV with a Fermi–Dirac smearing of 0.1 eV and no spin–orbit coupling, in a cell of 64 sites at the cold lattice. r²SCAN relaxed this named jump's ends, from shaken starts, and its path, by a nudged elastic band of five images, and searched its start and top for lower electronic states. Other routes through the crystal weren't searched here. On a spline through that band, and with no further relaxation, 21 images (half of them by symmetry) gave self-consistent Hamiltonians on 5×5×5 k-points, which the program projected on s, p and d orbitals on 2×2×2. The highest energy is that of a parabola through the top three. The wind is from our own script, and not from that program. It sets each Hamiltonian into the infinite crystal, solves for the scattered waves at the Fermi level (broadened by 0.06 eV) to all orders, fills them as a current would with one relaxation time for all, in both spins, and sums their work on the atom and its yielding neighbours. Between images it interpolates the Hamiltonians by a cubic, and takes more points of that wherever the force peaks. PBEsol and RPBE take the same path, scaled to each one's own volume of the crystal, and start from the same spin state. In r²SCAN we ran the images again and followed the atom's d shell. A search for lower states, which alone had fewer k-points, gave a further start at the first image and the middle one. Wherever an orbital's filling changed by over 0.2 between two images, or the shell's moment by over 0.5 μB, each one's state started a run at the other, and images were added between them unless both states lasted. The lowest state found is taken at each place, to within 2 meV. Each state has its own cubic, and a switch runs along a straight line between two Hamiltonians. This is a jump in the bulk, whereas atoms in a thin line mostly move along its boundaries and faces.", "our tests": "From cells of 64 sites to ones of 108 or 125, r²SCAN's K changed by 1 to 11% for the own atoms of Al, Cu and Mo, by 9 µΩ·cm (over half of a value near zero) for Rh's, and by 40% for Ni in NiAl. From about 100 sites to twice as many, it changed by 7% for that jump and by 4% for one of Al in CuAl2. Twice as many images changed it by 2% or less for Mn in Cu and Nb in Al3Nb, by 3 and 12 µΩ·cm (17% and nearly all, of values near zero) for Ir in IrAl and Rh in RhSi, and by 6 to 48% for Co in Cu, Rh, Ir, W and Co2Si, whose electronic state seems to switch on the way. A band of 11 images changed it by at most 5% in five crooked jumps, and twice the broadening raised Mo's by 11%. On unrelaxed jumps in PBEsol, a rough second route through the program's own linear response gave the force at the top within about 15% in Cu and Al and 35% in Mo. The single relaxation time is untested, and matters most where electrons and holes nearly cancel.", "lab check": "This method missed its lab check. Against 14 firmly measured effective charges times resistivities, nearly all in noble or simple metals, the main method had the wrong sign in 1 (sodium, whose cold cell distorted), and erred by a factor of 1.7 on average, with a wrong sign counted as tenfold. Against 14 less certain ones it had the wrong sign in 4, and the factor was 3.3. In transition metals its sign was wrong in 3 of 4. Most measurements include the direct force, and laboratories differ severalfold. We found none for Ru, Mo, Rh, Ir, W or a compound.", "host": {"formula": "Ag", "structure": "fcc", "space group": "Fm-3m (225)", "a, b and c in r²SCAN, Å": [4.105, 4.105, 4.105]}, "jump": {"sites": "from the Ag site to another", "length, Å": 2.9, "in units of a, b and c": [0.0, 0.5, 0.5]}, "result": {"about": "K is the current's work over the whole jump, divided by the jump's length, the charge e and the current density. It's negative where the atom is pushed along the electrons' flow, towards the anode, and K over the metal's resistivity is the wind's part of this jump's effective charge Z*. The field's direct force isn't in it. An element's measured Z* combines all the jumps that carry it through the crystal, and a solute's also has the flow of vacancies around it.", "the wind's coefficient K, in µΩ·cm, for a current along the jump": {"r²SCAN": -91, "PBEsol": -175, "RPBE": -201}, "K with the Fermi level 0.05 eV lower and higher, in r²SCAN": [-86, -101], "direction": "As calculated, with the current along the jump, the wind pushes it along the electrons' flow in each method, and their range is 71% of their mean. This record's doubts may reach the sign too.", "the size of its mean force at 10 MA/cm², in r²SCAN, eV/µm": 0.091, "the highest energy over the start, with no current, eV": {"r²SCAN": 0.67, "PBEsol": 0.89, "RPBE": 0.71}, "rates": {"about": "The common logarithm of (kT/h) exp(−E/kT), per second, for this jump once the vacancy is there, with the highest energy as E. The prefactor is assumed, so it may be a power of ten or two off. In our tests, larger cells changed such barriers by up to 7%, or by up to about 2.5 powers of ten at 105 °C.", "105 °C": {"r²SCAN": 4.0, "PBEsol": 1.0, "RPBE": 3.4}, "400 °C": {"r²SCAN": 8.1, "PBEsol": 6.5, "RPBE": 7.8}}}, "along the path, in r²SCAN": {"the atom's progress along the jump at each image, Å": [-0.09, 0.03, 0.16, 0.3, 0.45, 0.61, 0.78, 0.95, 1.11, 1.28, 1.45, 1.62, 1.79, 1.96, 2.12, 2.29, 2.45, 2.6, 2.74, 2.87, 2.99], "energy at each image, eV": [0.0, 0.02, 0.08, 0.16, 0.27, 0.37, 0.46, 0.55, 0.62, 0.66, 0.67, 0.66, 0.62, 0.55, 0.46, 0.37, 0.27, 0.16, 0.08, 0.02, 0.0], "K in each stretch between images, µΩ·cm": [-76, -86, -103, 138, -145, -120, -110, -111, -113, -114, -114, -113, -111, -110, -121, -145, 137, -103, -87, -76], "its nearest atoms in r²SCAN, Å": {"at the start": ["1 Ag at 2.78", "4 Ag at 2.81", "2 Ag at 2.82", "2 Ag at 2.83", "2 Ag at 2.85"], "at the top": ["1 Ag at 2.57", "3 Ag at 2.58", "4 Ag at 3.06"]}, "its moment at each image, μB": [0.0, 0.0, 0.0, 0.0, 0.9, 0.9, 1.0, 1.0, 1.0, 1.0, 1.0, 1.0, 1.0, 1.0, 1.0, 0.9, 0.9, 0.0, 0.0, 0.0, 0.0], "the whole defect's resistivity, µΩ·cm per at.%": {"by our script, with Ziman's formula, along the jump": {"at the start": 2.41, "at the middle image": 2.94}, "at the start, as a mean over directions": {"by that formula": 2.37, "by the program's own solver, in r²SCAN": 2.39}}}, "the states of the atom's d shell": {"our tests": "Our tests above were made without following the states. With that, about 30% more images changed r²SCAN's K by at most 2 µΩ·cm (4%) for Co in Cu, Rh, Ir and W. A state that no start or search reaches would still be missed.", "r²SCAN": {"self-consistent runs": 22, "switches in the path's first half": [{"the atom's progress, Å": 0.43, "made": "where the two states' energies cross or tie", "largest change in one orbital's filling (or 0.4 of that in the moment, if more)": 0.69, "its share of K, with its mirror image's, µΩ·cm": 28}]}}, "doubts": ["Some of these results are doubtful; see the notes after them."], "series": ["The electrons' wind on dissolved Ni in conductors for wiring", "The electrons' wind on atoms that jump 2.90 Å into a vacancy of Ag"], "structures, in r²SCAN": {"crystal": {"primitive vectors, Å": [[0.0, 2.0523, 2.0523], [2.0523, 0.0, 2.0523], [2.0523, 2.0523, 0.0]], "atoms, Å": ["Ag 0 0 0"], "supercell, in primitive vectors": [[4, 0, 0], [0, 4, 0], [0, 0, 4]]}, "the jump's two sites, Å": [[0.0, 0.0, 0.0], [0.0, 2.0523, 2.0523]], "the atom and its nearest at the start, from its first site": ["Ni -0.002 -0.064 -0.062", "Ag 0 -2.026 -2.026", "Ag -2.014 -0.002 -2.018", "Ag 2.013 -2.015 -0.001", "Ag -2.014 -2.02 -0.001", "Ag 2.013 0.002 -2.019", "Ag -1.923 2.003 0.043", "Ag 1.921 2.003 0.044", "Ag -1.925 0.04 2.005", "Ag 1.922 0.042 2.005", "Ag 0 -2.022 2.011", "Ag -0.001 2.01 -2.021", "Ag -0.001 -4.116 -0.001", "Ag 0 -0.001 -4.116", "Ag -4.081 0.007 0.008", "Ag 4.08 0.011 0.011", "Ag -0.001 0.02 4.106", "Ag 0.001 4.106 0.021"], "the atom and its nearest at the top, from its first site": ["Ni 0 1.025 1.027", "Ag -2.144 0.015 2.035", "Ag 2.142 2.037 0.018", "Ag 2.141 0.012 2.039", "Ag -2.14 2.04 0.014", "Ag -0.003 -1.89 1.944", "Ag -0.003 0.107 3.944", "Ag 0.004 1.945 -1.892", "Ag 0.003 3.944 0.107", "Ag -2.052 2.057 4.06", "Ag 2.052 -0.005 -2.008", "Ag -2.053 -2.011 -0.008", "Ag 2.05 2.057 4.064", "Ag 2.05 -2.012 -0.005", "Ag -2.05 -0.005 -2.012", "Ag -2.05 4.064 2.057", "Ag 2.053 4.063 2.06", "Ag 0 4.066 4.066", "Ag 0 -2.013 -2.014"]}, "notes_on_the_results": {"doubts": ["In r²SCAN the atom's d shell abruptly changes its filling, so K is rough. The straight line between two Hamiltonians is an assumption, and these runs can't say whether a real atom has such states. ", "In r²SCAN an image's electronic state has less symmetry than its atoms. We kept to one of that state's equivalent copies, which share their K along the jump.", "The search found moments, which the wind's runs have, but the path was relaxed without them."]}, "run_times": ["r²SCAN relaxation of the perfect crystal (1 atoms): 7 s on 8 vCPUs (AMD EPYC).", "r²SCAN relaxations and nudged elastic band in the DFT code (63 atoms): 7,183 s on 16 vCPUs (Intel Xeon 6975P-C).", "r²SCAN single points along a jump, with their models in local orbitals, in the DFT code, in which at least one calculation stopped for want of memory (63 atoms): 6,671 s on 16 vCPUs (Intel Xeon 6975P-C).", "r²SCAN single points along a jump, with their models in local orbitals, in the DFT code, 2 runs (63 atoms): 912 to 1,249 s each on one H100.", "PBEsol stresses of the perfect crystal, for its volume, in the DFT code (1 atoms): 8 s on 8 vCPUs (AMD EPYC).", "PBEsol single points along a jump, with their models in local orbitals, in the DFT code (63 atoms): 6,876 s on 16 vCPUs (Intel Xeon Platinum 8488C).", "RPBE stresses of the perfect crystal, for its volume, in the DFT code (1 atoms): 8 s on 8 vCPUs (AMD EPYC).", "RPBE single points along a jump, with their models in local orbitals, in the DFT code (63 atoms): 7,563 s on 16 vCPUs (AMD EPYC 9755).", "r²SCAN residual resistivity in the DFT code (63 atoms): 733 s on 16 vCPUs (Intel Xeon 6975P-C)."]}